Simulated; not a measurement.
{"step": "CH3C(CH3)N* → CH3C(CH2)N* + H*", "face": "θ-CuAl₂(001)", "about": "Part of a network of reactions for the thermal atomic layer deposition of CuAl2 on itself. The slab was cut from the crystal at rev-vdW-DF2's lattice (a = 6.044, c = 4.870 Å), and is 7.1 Å thick, with its lowest 55% of atoms held and Al outermost. In rev-vdW-DF2 it had the lowest surface energy of 29 endings of 9 low-index faces that aren't polar, each in its smallest cell, at chemical potentials midway between those of the film's equilibria with its two neighbouring solids. In rev-vdW-DF2's tests of this slab with Cl, CO and an adatom, a finer k-mesh than the energies' moved an energy of adsorption by up to 0.07 eV (5.8%), a wider cell (where the site was the same) by 0.02 eV (1.8%), and more held layers by 0.10 eV (8.0%), where the percentages are of those energies' mean size. The film is taken to be this form of the crystal, though it may grow in another, or be amorphous.", "method": "Plane-wave PAW DFT in our DFT code. rev-vdW-DF2 made the structures and vibrations, from starts that learned potentials proposed, and r²SCAN+rVV10, optB88-vdW and RPBE are single points on those structures. optB88-vdW is close kin to rev-vdW-DF2, so their agreement shows little, and RPBE has no dispersion, so it binds large fragments too weakly. A star marks what is adsorbed. Each fragment is alone in its cell on a clean face, where a film that grows is crowded and rough. Energies are electronic, with no zero-point energy unless they say so. The slab is Al64Cu24, with its lowest 48 atoms held, in a cell of 1.46 nm² by 25 Å, with a dipole correction. Its k-mesh is 3×3 for structures and 3×3 for energies, which are extrapolated from a Gaussian smearing of 0.2 eV. Each energy had a search for lower electronic states. rev-vdW-DF2's also tested for a magnet, and the other methods have spin only where it found one. Wavenumbers are with the slab held still, so by the reduced mass the stretch of a bond to one of its atoms is too low, by up to about half where that atom is much the lighter. Reactants and products are each at their lowest found, and apart, from runs that aren't among those timed here. Atoms count as bonded within 1.22 times the sum of their covalent radii plus 0.1 Å, and hollows of different stacking aren't told apart.", "search": "The learned potential PET-MAD began 18 scans and 40 guesses with the bonds half made, and refined the lowest, which it also tried at 24 other places. Another learned potential climbed from 32 copies of the lowest tops. DFT tried 2 of the lowest paths, and a lower one may exist. Moves between sites and conformers are taken to be faster than the step. One calculator jumped between all these structures, which is the likely cause of any warning on its trajectory's energy.", "known_errors": ["Against 15 barriers of small molecules on Ru, Rh, Ir and NiAl, derived from measurements (three are those of functionals that match molecular beams, one of them RPBE), the mean absolute error was 0.41 eV (46% of the mean size) in rev-vdW-DF2, 0.50 (55%) in r²SCAN+rVV10, 0.35 (39%) in optB88-vdW and 0.16 (18%) in RPBE. On average rev-vdW-DF2 put the 7 from the gas 0.56 eV (77%) too low, the 5 splittings on the surface 0.29 eV (31%) too low and the 3 recombinations 0.28 eV (22%) too high. In rev-vdW-DF2, 29 differences between them of over 0.2 eV (0.87 on average) were 58% off, and 86% had the right sign. So rev-vdW-DF2 missed our pass mark (0.2 eV and 25%, with differences under 50% off and 85% right in sign). RPBE met it. Trends between faces are barely tested. No measured case had a halogen, a precursor or a large ligand, or was on Mo or a silicide.", "A random 162 steps were searched again on PET-MAD alone, about three times as hard and from another seed. In rev-vdW-DF2 its top was over 0.1 eV lower (about 14% of a typical barrier) in 24, and that much higher in 11. Only 10 of the lower ones were converged saddles that lead to the products, and those were at most 0.5 eV lower.", "As a test of the program alone, VASP made r²SCAN+rVV10 single points on the same structures for 1099 steps of smaller fragments without spin. Its barriers differed from our DFT code's by a mean 0.004 eV (0.6% of their mean size), and by at most 0.03."], "outcome": "The top is a saddle that was converged on DFT's forces, with a negative curvature along its mode. DFT relaxations from its two sides gave the structures before and after it. Those could stop at 0.05 eV/Å, so either may be a shelf and no true minimum.", "top_above_the_reactants_eV": {"rev-vdW-DF2": 0.97, "r²SCAN+rVV10": 1.07, "optB88-vdW": 0.98, "RPBE": 0.93, "range": "0.14 eV, 14% of their mean size (0.10 eV without RPBE)"}, "reaction_energy_eV": {"rev-vdW-DF2": 0.19, "r²SCAN+rVV10": 0.13, "optB88-vdW": 0.16, "RPBE": 0.19, "range": "0.06 eV, 36% of their mean size (0.06 eV without RPBE)", "signs": "agree"}, "rates": {"about": "By transition-state theory, at kT/h over the highest in free energy of the top and the two sides, with no tunnelling, diffusion or count of equivalent paths. Where two fragments meet, a constant is per site, and is to be multiplied by both coverages. The adsorbate's atoms vibrate harmonically on a rigid slab, with imaginary modes and those under 50 cm⁻¹ raised to that, which understates the entropy of what is loosely bound.", "°C": [200, 300, 400], "forward": {"rev-vdW-DF2_zero_point_change_to_the_top_eV": -0.17, "rev-vdW-DF2_prefactor_over_the_top_at_300_°C_per_s": "1.6e+13", "log10_rate_constant_per_s": {"rev-vdW-DF2": [4.6, 6.2, 7.3], "r²SCAN+rVV10": [3.5, 5.3, 6.5], "optB88-vdW": [4.5, 6.1, 7.2], "RPBE": [5.1, 6.5, 7.6], "range": [1.6, 1.2, 1.1], "range_without_RPBE": [1.1, 0.9, 0.8]}}, "backward": {"rev-vdW-DF2_zero_point_change_to_the_top_eV": -0.05, "rev-vdW-DF2_prefactor_over_the_top_at_300_°C_per_s": "9.3e+12", "log10_rate_constant_per_s": {"rev-vdW-DF2": [5.2, 6.6, 7.5], "r²SCAN+rVV10": [3.4, 5.1, 6.3], "optB88-vdW": [4.8, 6.2, 7.3], "RPBE": [5.5, 6.9, 7.8], "range": [2.1, 1.8, 1.5], "range_without_RPBE": [1.8, 1.5, 1.2]}}}, "in_rev-vdW-DF2": {"apart": {"CH3C(CH3)N*": "C to 1 Al; N to 2 Al", "CH3C(CH2)N*": "C to 1 Al; N to 2 Al", "H*": "H to 1 Al"}, "along_the_path": {"before": {"eV_against_the_top_on_the_structures_mesh": -0.64, "parting_C6–H8_Å": 1.11, "bonded": "N to 2 Al"}, "top": {"eV_against_the_top_on_the_structures_mesh": 0.0, "parting_C6–H8_Å": 1.51, "bonded": "H to 1 Al; N to 3 Al"}, "after": {"eV_against_the_top_on_the_structures_mesh": -0.69, "parting_C6–H8_Å": 3.23, "bonded": "H to 1 Al; N to 3 Al"}}, "at_the_top": {"bonds_to_the_slab_Å": {"H8–Al(s)": [1.83], "N10–Al(s)": [1.94, 2.03, 2.04]}, "own_bonds_Å": {"C1–C5": 1.5, "C5–C6": 1.4, "C5–N10": 1.4}, "bader_charge_e": -1.94, "bader_charges_e": {"C1": 0.01, "C5": 0.37, "C6": -0.06, "N10": -1.94}, "work_function_eV": {"clean": 4.06, "with_it": 3.82}, "largest_move_of_a_slab_atom_Å": 0.52, "wavenumbers_cm-1": "1019i 81 90 157 196 240 258 301 450 483 585 637 799 871 972 991 1002 1040 1137 1249 1348 1361 1410 1424 1498 2825 2936 2977 3029 3087", "structure_Å": "C1 0.00 0.00 3.19; H2 -0.30 0.21 4.22; H3 -0.86 -0.47 2.67; H4 0.80 -0.77 3.20; C5 0.46 1.24 2.48; C6 0.11 2.52 2.91; H7 0.73 3.36 2.58; H8 -0.98 2.92 1.95; H9 -0.32 2.64 3.91; N10 0.91 1.09 1.17; Al(s) -1.66 3.42 0.33; Al(s) -0.59 0.56 -0.11; Al(s) 1.47 2.57 0.04; Al(s) 2.11 -0.28 0.28"}}, "run_times": ["a search for a fragment's poses with the learned potential PET-MAD (98 atoms): 431 s on 16 vCPUs (AMD EPYC).", "a search for a step's saddles with the learned potential PET-MAD (98 atoms): 992 s on 16 vCPUs (AMD EPYC).", "rev-vdW-DF2 search for a saddle and its ends in our DFT code, with the learned potential PET-MAD choosing the steps (98 atoms): 1,132 s on 16 vCPUs (AMD EPYC).", "rev-vdW-DF2 relaxation of a slab in our DFT code (88 atoms): 45 s on 16 vCPUs (AMD EPYC).", "rev-vdW-DF2 single point on a slab in our DFT code, with a search for lower electronic states, 3 runs (88 to 98 atoms): 29 to 405 s each on 16 vCPUs (AMD EPYC, Intel Xeon).", "r²SCAN+rVV10 single point on a slab in our DFT code, with a search for lower electronic states, 2 runs (88 to 98 atoms): 112 to 321 s each on 16 vCPUs (AMD EPYC, Intel Xeon).", "optB88-vdW single point on a slab in our DFT code, with a search for lower electronic states, 2 runs (88 to 98 atoms): 32 to 179 s each on 16 vCPUs (AMD EPYC, Intel Xeon).", "RPBE single point on a slab in our DFT code, with a search for lower electronic states, 2 runs (88 to 98 atoms): 34 to 82 s each on 16 vCPUs (AMD EPYC, Intel Xeon).", "searches for saddles and their ends with a learned potential, and not DFT (98 atoms): 19 s on one shared H100.", "rev-vdW-DF2 force constants of an adsorbate by finite differences in our DFT code, 2 runs (98 atoms): 738 to 919 s each on 16 vCPUs (AMD EPYC)."]}